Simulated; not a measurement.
{"formula": "Na2Ti3Cl8", "space_group": "C2/m", "property": "orbital make-up of the electronic states", "method": {"name": "r²SCAN+U (U = 1.4 eV on Ti), with Löwdin's projections of the states", "program": "our DFT code", "known_error": "In our tests on eleven compounds of Cr to Ni, VASP's U, which acts on other orbitals than our DFT code's, gave the d states 1 to 9 points more of the valence edge, in one made the lowest empty state another band's, and moved the d states' centre up by up to 0.4 eV and the anion's p down by up to 0.6 in the five where those were compared, while another choice of orbitals often changes a share by 10 to 60% of itself."}, "notes": ["Our DFT code projects the states on free atoms' orbitals, made orthogonal by Löwdin's method, and our own script averages over energy, so counts and shares are approximate.", "A shell's centre is the mean energy of the middle 80% of its filled states, over all its element's atoms, and its marks are the means around their 10% and 90% points. Its count includes its share of the bonds, so a formally empty shell has one too.", "Energies are from the valence-band top, and states are counted down to −17 eV. A shell may have gaps between its marks, so its centre is a mean and needn't be a level. Weight in a distant band can pull a mark far out, and the centre too.", "The U lowers the filled states of the shell that it acts on and raises the empty ones, so these figures depend on its size.", "The shares of the highest filled and the lowest empty state are means over any states that are degenerate with them. Those within 0.3 eV can differ, since a flatter band nearby can outweigh that state.", "The rest of the states lies in shells that aren't named, such as most elements' outer s, or in no orbital, as between the atoms. Most metals' empty p shells aren't projected on, so their neighbours' counts and shares take in part of that weight.", "The remaining notes are on the crystal's structure and ground state.", "In our tests on five chlorides and bromides, the gap in r²SCAN with a U was up to 1.5 eV too narrow.", "r²SCAN+U can choose the wrong magnetic order, or give one to a crystal that really has none.", "With a U, an order of the d orbitals can distort a crystal far more than it really does."], "caution": "The crystal's structure or ground state is in some doubt; see the notes after the results.", "values": {"filled_shells": {"Ti 3d": {"electrons_per_atom": 2.6, "centre_eV": -1.37, "lower_mark_eV": -6.0, "upper_mark_eV": -0.1}, "Cl 3p": {"electrons_per_atom": 5.6, "centre_eV": -4.44, "lower_mark_eV": -5.5, "upper_mark_eV": -3.5}}, "shares_within_0.3_eV_of_the_valence_band_top_percent": {"Ti 3d": 89, "Cl 3p": 9, "the rest": 2}, "shares_within_0.3_eV_of_the_conduction_band_bottom_percent": {"Ti 3d": 93, "Cl 3p": 4, "the rest": 3}, "shares_of_the_highest_filled_state_percent": {"Ti 3d": 93, "Cl 3p": 7, "the rest": 1}, "shares_of_the_lowest_empty_state_percent": {"Ti 3d": 92, "Cl 3p": 3, "the rest": 5}, "other_spins_edge_below_the_valence_band_top_eV": 0.09, "other_spins_edge_above_the_conduction_band_bottom_eV": 0.07, "top_and_bottom_have_opposite_spins": true}, "structure": {"cell": {"a": 12.965, "b": 7.516, "c": 7.844, "beta": 123.5}, "sites": [["Na", "4i", 0.3413, 0, 0.5264], ["Ti", "2a", 0, 0, 0], ["Ti", "4e", 0.25, 0.25, 0], ["Cl", "4i", 0.0959, 0, 0.786], ["Cl", "4i", 0.3994, 0, 0.2213], ["Cl", "8j", 0.1605, 0.2384, 0.2216]], "relaxed_in": "r²SCAN+U (U = 1.4 eV on Ti)", "starting_structure": "a measured one from the Crystallography Open Database"}, "ground_state": {"method": "r²SCAN+U", "program": "our DFT code", "energy_above_hull_meV_per_atom": 3, "magnetic_order": "ferrimagnetic", "kind_of_order_is_decided_in_this_method": false}, "notes_on_the_results": {"notes": ["The remaining notes are on the crystal's structure and ground state.", "The crystal's structure is within 0.1 Å of space group R-3m.", "The crystal's relaxation began in space group R-3m with 13 atoms in the primitive cell, and didn't keep that symmetry.", "The magnetic order is undecided, since the lowest states are too close to rank with confidence.", "The electrons with a U may settle in several states, and this is the lowest that a search found in this cell."]}, "run_times": {"this_property": ["Our DFT code, r²SCAN+U single point with density of states (13 atoms, 4×4×4 k-mesh, 9×9×9 k-mesh for the density of states, spin-polarised): 63 s on 16 vCPUs (AMD EPYC)."]}}